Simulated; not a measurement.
{"formula": "Au3Sn2", "space_group": "P-3m1", "property": "relaxed structure and formation energy", "method": {"name": "r²SCAN", "program": "dft", "known_error": "On alloys and other crystals with few anions or none in our tests, it missed measured formation enthalpies by 0.05 eV per atom and volumes by 1.5% on average. Its competing phases and elements may have used any of our builds. Put on one zero, their energies agreed within 0.13 meV per atom in nine of ten, but about one magnetic run in fifty ended in another state."}, "notes": ["A learned potential took the relaxation's first steps, and DFT finished it. No distortion of lower symmetry was looked for, except any that an order of spins or orbitals brings, so the crystal may be unstable against one.", "The values with spin–orbit coupling rest on a further run, with no atom moved. All the others leave it out.", "The hull is built from a list of measured and predicted phases of these elements, in the same method. Most of those were relaxed by a learned potential and then loosely by DFT, which in a few left the potential's cell as it was.", "In our tests the cohesive energies of 22 transition metals missed by 0.4 eV per atom on average, and a compound carries its elements' errors in proportion.", "The states at the Fermi level are averaged over about 0.1 eV.", "A label such as Au1 counts that element's sites, in the structure's order.", "The formation energy is relative to fcc Au and grey Sn.", "r²SCAN puts grey tin, the reference for Sn, about 0.1 eV per atom too far below white tin, the metal (against the real difference in Mehl et al., arXiv:2010.07168). So a metal's formation energy can be about 0.1 eV too high for each Sn atom, as our fit to measured intermetallics also finds, with a wide scatter. That changes its energy above the hull only where elemental Sn is a competing phase."], "structure": {"cell": {"a": 4.641, "c": 6.014}, "sites": [["Au", "1a", 0, 0, 0], ["Au", "2d", "1/3", "2/3", 0.2119], ["Sn", "2d", "1/3", "2/3", 0.6999]], "relaxed_in": "r²SCAN", "before_relaxation": {"source": "a calculated one from the Alexandria database", "space_group": "P-3m1", "cell": {"a": 4.66, "c": 6.145}, "sites": [["Au", "1a", 0, 0, 0], ["Au", "2d", "1/3", "2/3", 0.2021], ["Sn", "2d", "1/3", "2/3", 0.6907]]}}, "values": {"formation_energy_eV_per_atom": -0.048, "energy_above_hull_meV_per_atom": 57, "cohesive_energy_eV_per_atom": 3.41, "band_gap_eV": 0.0, "states_at_fermi_level_per_eV_per_atom": 0.32, "unenhanced_sommerfeld_coefficient_mJ_per_K2_per_mol_of_atoms": 0.75, "density_g_per_cm3": 12.26, "volume_Å3_per_atom": 22.44, "magnetic_order": "none", "formation_energy_with_spin_orbit_eV_per_atom": -0.046, "band_gap_with_spin_orbit_eV": 0.0, "states_at_fermi_level_with_spin_orbit_per_eV_per_atom": 0.32, "dimensions_of_bonding": 3, "is_polar": false, "nearest_neighbours_Å": {"Au–Sn": 2.73, "Au–Au": 2.97}, "neighbours": {"Au1": "6 Au at 2.97 Å and 6 Sn at 3.23 Å", "Au2": "5 Sn (3 at 2.73, 1 at 2.94 and 1 at 3.08 Å) and 3 Au at 2.97 Å", "Sn": "8 Au at 2.73 to 3.23 Å"}, "shortest_distances_of_other_pairs_Å": {"Sn–Sn": 3.6}, "lowest_mixture_of_other_formulas": [{"formula": "AuSn", "space_group": "P6_3/mmc", "share_of_atoms": 0.8, "formation_energy_eV_per_atom": -0.13, "structure_is_from": "the Materials Project"}, {"formula": "Au", "share_of_atoms": 0.2}], "energy_above_that_mixture_meV_per_atom": 57}, "notes_on_the_results": {"notes": ["Another structure of this formula, one from Alexandria in space group Fdd2, lies 4 meV per atom above the crystal, which counts as a tie, and its volume is about 6% smaller.", "No lower state came from starting with parallel spins."]}, "run_times": {"relaxation_and_ground_state": ["The learned potential PET-MAD, first guess at the structure, which DFT may not use (5 atoms): 9 s on 4 vCPUs (AMD EPYC).", "r²SCAN single point, 5 runs (5 atoms): from 7 s (288 k-points, spin-polarised, light settings) to 20 s (864 k-points) on 4 vCPUs (Intel Xeon), summing to 58 s.", "r²SCAN relaxation (5 atoms, 384 k-points, 6 steps): 27 s on 4 vCPUs (Intel Xeon).", "r²SCAN relaxation (5 atoms, 864 k-points, 4 steps): 7 s on 16 vCPUs (AMD EPYC).", "r²SCAN single point with band energies (5 atoms, 525 k-points, bands at 227 k-points): 19 s on 4 vCPUs (Intel Xeon).", "r²SCAN single point with density of states (5 atoms, 240 k-points, 1,920-point k-mesh for the density of states): 12 s on 4 vCPUs (Intel Xeon).", "r²SCAN+SOC single point with density of states (5 atoms, 240 k-points, 1,920-point k-mesh for the density of states): 16 s on 16 vCPUs (AMD EPYC).", "Together these used 14 vCPU-minutes."]}}